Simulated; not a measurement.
{"fragment": "Al(CH3CH(CH2)CH3)2Cp", "formula": "AlC13H23", "abbreviations": {"CH3CH(CH2)CH3": "isobutyl, C4H9", "Cp": "cyclopentadienyl, C5H5"}, "face": "RuAl(100)", "about": "Part of a network of reactions for the thermal atomic layer deposition of RuAl on itself. The slab was cut from the crystal at rev-vdW-DF2's lattice (a = 2.993 Å), and is 8.8 Å thick, with its lowest 57% of atoms held and Al outermost. In rev-vdW-DF2 it had the lowest surface energy of 8 endings of 5 low-index faces that aren't polar, each in its smallest cell, at chemical potentials midway between those of the film's equilibria with its two neighbouring solids. In rev-vdW-DF2's tests of this slab with Cl, CO and an adatom, a finer k-mesh than the energies' moved an energy of adsorption by up to 0.02 eV (0.9%), a wider cell (where the site was the same) by 0.02 eV (0.9%), and more held layers by 0.02 eV (1.2%), where the percentages are of those energies' mean size.", "method": "Plane-wave PAW DFT. rev-vdW-DF2 made the structures and vibrations, from starts that learned potentials proposed, and r²SCAN+rVV10, optB88-vdW and RPBE are single points on those structures. optB88-vdW is close kin to rev-vdW-DF2, so their agreement shows little, and RPBE has no dispersion, so it binds large fragments too weakly. A star marks what is adsorbed. Each fragment is alone in its cell on a clean face, where a film that grows is crowded and rough. Energies are electronic, with no zero-point energy unless they say so. The slab is Al72Ru54, with its lowest 72 atoms held, in a cell of 1.61 nm² by 27.5 Å, with a dipole correction. Its k-mesh is 2×2 shifted for structures and 3×3 for energies, which are extrapolated from a Gaussian smearing of 0.2 eV. Each energy had a search for lower electronic states. rev-vdW-DF2's also tested for a magnet, and the other methods have spin only where it found one. Free molecules and solids were relaxed in rev-vdW-DF2 too, in cells and meshes of their own, and each method has one cutoff for them and the slab. Atoms count as bonded within 1.22 times the sum of their covalent radii plus 0.1 Å, and hollows of different stacking aren't told apart. Wavenumbers are with the slab held still, so by the reduced mass the stretch of a bond to one of its atoms is too low, by up to about half where that atom is much the lighter.", "search": "The learned potential PET-MAD relaxed 112 starts, which were made by docking it at random sites. It then tried 96 changes to the lowest. Another learned potential relaxed 144 more starts. DFT relaxed 4 of the proposed structures.", "known_errors": ["Against 9 binding energies of H, O and small molecules on Ru, Rh and Ir, derived from measurements, the mean absolute error was 0.33 eV (29% of the mean size) in rev-vdW-DF2, 0.49 (43%) in r²SCAN+rVV10, 0.33 (29%) in optB88-vdW and 0.29 (25%) in RPBE. In rev-vdW-DF2, all of them were too strong. RPBE's error is mostly that of NH₃ and two alkanes, which it binds too weakly or not at all. In rev-vdW-DF2, 7 differences between them of over 0.2 eV (0.61 on average) were 25% off, and 100% had the right sign. So rev-vdW-DF2 missed our pass mark (0.2 eV and 25%, with differences under 50% off and 85% right in sign). Trends between faces are barely tested. No measured case had a halogen, a precursor or a large ligand, or was on Mo or a compound.", "In all 26 whole reactions that were checked against tabulated enthalpies (of metal halides, carbonyls and RuO₄), all four methods put the way from the gaseous precursor to the film too far uphill, by a mean 1.6 to 1.9 eV a molecule (47% to 57% of the mean size). Their spread doesn't show this error, and how it's shared among the steps is unknown.", "A random 75 early fragments were searched again, about three times as hard and from another seed. In rev-vdW-DF2 that found a state over 0.1 eV lower (3% of a mean formation energy) in 6 of them, by at most 0.8 eV. The larger ones among them had had about 50 to 65 starts on PET-MAD, where later ones have 112."], "first_starts_that_became_something_else_on_PET-MAD": {"Al(CH3CH(CH2)CH3)(Cp)* + CH3CH(CH2)CH3*": 3, "Al(cyclo[CCHCHCHCH])(CH3CH(CH2)CH3)2* + H*": 1}, "adsorption_energy_eV": {"reaction": "Al(CH3CH(CH2)CH3)2Cp(g) → Al(CH3CH(CH2)CH3)2(Cp)*", "rev-vdW-DF2": -1.84, "r²SCAN+rVV10": -1.78, "optB88-vdW": -1.93, "RPBE": 0.12, "range": "2.05 eV, 145% of their mean size (0.15 eV without RPBE)", "signs": "differ, but only by RPBE's"}, "formation_energy_eV": {"reaction": "Al(solid) + 13 CH4(g) → Al(CH3CH(CH2)CH3)2(Cp)* + 14.5 H2(g)", "rev-vdW-DF2": 9.05, "r²SCAN+rVV10": 10.48, "optB88-vdW": 8.73, "RPBE": 12.97, "range": "4.24 eV, 41% of their mean size (1.75 eV without RPBE)", "signs": "agree"}, "desorption": {"about": "Whole, by detailed balance with an ideal gas, assuming that every collision sticks with no barrier, on 15 sites a nm². It may react sooner. The adsorbate's atoms vibrate harmonically on a rigid slab, with imaginary modes and those under 50 cm⁻¹ raised to that, which understates the entropy of what is loosely bound.", "°C": [200, 300, 400], "rev-vdW-DF2_zero_point_change_on_adsorbing_eV": -0.07, "free_energy_of_adsorption_at_10_Pa_eV": {"rev-vdW-DF2": [-0.28, 0.05, 0.38], "r²SCAN+rVV10": [-0.23, 0.11, 0.44], "optB88-vdW": [-0.38, -0.04, 0.29]}, "log10_rate_constant_per_s": {"rev-vdW-DF2": [0.7, 4.2, 6.5], "r²SCAN+rVV10": [1.3, 4.7, 7.0], "optB88-vdW": [-0.3, 3.4, 5.9], "range": [1.6, 1.3, 1.1]}, "unbound_at_this_structure_or_too_weakly_bound_for_a_rate_in": ["RPBE"]}, "in_rev-vdW-DF2": {"bonded": "Al to 3 Al and 1 Ru; C to 1 Al (×3)", "bonds_to_the_slab_Å": {"Al1–Al(s)": [2.51, 2.81, 2.93], "Al1–Ru(s)": [2.79], "C28–Al(s)": [2.12], "C34–Al(s)": [2.1], "C36–Al(s)": [2.15]}, "own_bonds_Å": {"Al1–C2": 2.03, "C2–C5": 1.54, "C5–C7": 1.53, "C5–C11": 1.53, "Al1–C15": 2.06, "C15–C18": 1.54, "C18–C20": 1.53, "C18–C24": 1.53, "C28–C30": 1.47, "C30–C32": 1.37, "C32–C34": 1.48, "Al1–C36": 2.35, "C28–C36": 1.58, "C34–C36": 1.58}, "bader_charge_e": -1.77, "bader_charges_e": {"Al1": 2.01, "C2": -0.66, "C5": 0.09, "C7": 0.01, "C11": 0.02, "C15": -0.71, "C18": 0.08, "C20": 0.02, "C24": 0.02, "C28": -0.52, "C30": -0.13, "C32": -0.17, "C34": -0.53, "C36": -0.8}, "work_function_eV": {"clean": 3.39, "with_it": 3.39}, "d_band_centre_of_the_bonded_atoms_when_clean_eV": -1.23, "largest_move_of_a_slab_atom_Å": 0.32, "wavenumbers_cm-1": "36 44 47 65 78 91 98 112 117 123 137 151 181 213 224 225 237 240 244 274 278 311 336 345 356 371 381 413 416 527 553 560 570 606 630 662 720 753 801 803 811 813 872 882 895 897 924 926 938 941 946 973 988 989 996 1048 1059 1067 1077 1106 1142 1143 1166 1168 1184 1196 1199 1227 1285 1297 1300 1305 1311 1340 1343 1357 1365 1367 1390 1420 1427 1431 1434 1444 1446 1448 1450 1477 2731 2754 2827 2862 2875 2886 2892 2911 2911 2923 2926 2948 2948 2955 2972 2981 2984 2987 2991 3000 3005 3060 3081", "poses_and_their_eV_above_it_on_the_structures_mesh": [["Al to 3 Al and 1 Ru; C to 1 Al (×3)", 0.0], ["Al to 3 Al and 1 Ru; C to 1 Al (×4)", 0.02]], "structure_Å": "Al1 0.00 0.00 1.81; C2 0.43 -1.65 2.91; H3 -0.54 -1.96 3.36; H4 0.75 -2.55 2.34; C5 1.47 -1.47 4.04; H6 1.16 -0.60 4.65; C7 2.87 -1.19 3.48; H8 3.21 -2.04 2.86; H9 3.60 -1.04 4.29; H10 2.89 -0.29 2.85; C11 1.51 -2.69 4.96; H12 1.81 -3.59 4.39; H13 2.23 -2.56 5.78; H14 0.52 -2.89 5.40; C15 0.61 1.76 2.68; H16 1.38 1.36 3.38; H17 1.28 2.40 2.05; C18 -0.31 2.72 3.47; H19 -1.18 2.96 2.83; C20 0.41 4.04 3.78; H21 -0.24 4.74 4.32; H22 1.30 3.85 4.41; H23 0.75 4.53 2.86; C24 -0.82 2.08 4.76; H25 -1.49 2.77 5.30; H26 0.03 1.85 5.43; H27 -1.37 1.15 4.59; C28 -3.26 -1.31 2.09; H29 -2.88 -2.15 2.69; C30 -4.58 -0.80 2.50; H31 -5.41 -1.45 2.78; C32 -4.63 0.57 2.48; H33 -5.51 1.16 2.76; C34 -3.34 1.17 2.08; H35 -3.03 2.01 2.73; C36 -2.33 -0.04 2.11; H37 -1.84 -0.03 3.11; Ru(s) 0.53 -0.06 -0.93; Al(s) 0.56 2.14 0.07; Al(s) -1.78 -0.07 0.03; Al(s) 0.56 -2.27 0.05; Al(s) -3.61 -2.11 0.16; Al(s) -3.62 1.98 0.16"}, "notes_on_the_results": {"doubts": ["It has a ring that lies on the slab, and holds its Al by only one carbon, so it's well on the way to splitting."]}, "run_times": ["a search for a fragment's poses with the learned potential PET-MAD (163 atoms): 1,647 s on 16 vCPUs (Intel Xeon).", "relaxations with a learned potential, and not DFT (163 atoms): 42 s on one shared H100.", "rev-vdW-DF2 relaxation of a slab, 5 runs (126 to 163 atoms): 84 to 755 s each on 16 vCPUs (AMD EPYC, Intel Xeon).", "rev-vdW-DF2 single point on a slab, with a search for lower electronic states, 4 runs (126 to 163 atoms): 52 to 442 s each on 16 vCPUs (AMD EPYC).", "r²SCAN+rVV10 single point on a slab, with a search for lower electronic states, 2 runs (126 to 163 atoms): 325 to 814 s each on 16 vCPUs (AMD EPYC, Intel Xeon).", "optB88-vdW single point on a slab, with a search for lower electronic states, 2 runs (126 to 163 atoms): 86 to 91 s each on 16 vCPUs (AMD EPYC).", "RPBE single point on a slab, with a search for lower electronic states, 2 runs (126 to 163 atoms): 63 to 130 s each on 16 vCPUs (AMD EPYC, Intel Xeon).", "rev-vdW-DF2 force constants of an adsorbate by finite differences in the DFT code, 7 runs (163 atoms): 768 to 2,555 s each on 16 vCPUs (AMD EPYC, Intel Xeon)."]}